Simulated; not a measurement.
{"material": "amorphous Hf₀.₈Ti₀.₂O₁.₂₂N₀.₅₂ on 4H-SiC", "family": "amorphous insulators on GaN and silicon carbide", "design": {"channel": "4H-SiC", "host": "Hf", "guest": "Ti", "share": 0.2, "nitrogen": 0.3}, "what": "band alignment of amorphous Hf₀.₈Ti₀.₂O₁.₂₂N₀.₅₂ on 4H-SiC(0001)", "method": "The line-up is the mean of 10 stacks in r²SCAN, and the insulator's edges are the median of 6 vibrating cells in dielectric-dependent PBE0. All were quenched with the learned potential PET-MAD. The channel's edges are HSE06's, with spin–orbit coupling. The code is our DFT code, but for the channel's lattice and spin–orbit shift and the permittivity, which are VASP's. The interfaces are abrupt, with no interlayer. A stack has a gap if r²SCAN gives it over 0.3 eV at its one k-point. The others are averaged in, and the barriers are unsound if they are the majority. The optical permittivity is from r²SCAN in VASP.", "check_against_measurements": {"summary": "Barriers for holes were compared with 18 photoemission values from three groups, mostly of simple oxides on GaN. A change of insulator within one group's values was 0.63 eV off, against 1.03 eV for predicting no change, but among the metal oxides alone it was hardly better than predicting no change. Barriers for electrons failed the same check (1.6 eV off, no better than no change), and oxynitrides, the interface's own dipole and the other properties are unchecked.", "properties": {"barrier for holes": {"bar": "missed, with an error in a change of 0.63 eV, where 0.5 was allowed and predicting no change gives 1.03", "least_change_taken_as_resolved": "0.65 eV"}}, "failed": {"barrier for electrons": "an error in a change of 1.63 eV, against a bar of 0.50 and 1.60 for predicting no change"}}, "known_limit": "Against 12 measured cases on GaN and SiC, ten of this method's conduction edges were within about 0.8 eV, as often high as low. MgO's was about 3 eV too low, and that of an oxide of Al and Ti 1.5 eV too high. So a change in the barrier for electrons between insulators was no better than predicting none.", "caveats": ["By our own rule, a cell is partly crystallised if its cations' strongest Bragg peak is over half a perfect crystal's. Glassy ones have 0.15 to 0.4 of it, and some lie between.", "The hybrid's gaps of these glasses can miss those of real films by about 2 eV either way. Silica's is 9.9 eV against a measured 8.9 (Afanas'ev and Stesmans, 2000), and MgO's barriers on GaN are 2.3 eV for holes and 0.1 for electrons, against a measured 1.2 and 2.8 (Supardan and colleagues, 2019)."], "against_photoemission": "This very pair wasn't compared. In the check's HfO₂ on 4H-SiC, the insulator's conduction edge over the channel's valence edge is 0.23 eV above one group's measured value, and the barrier for holes is 0.57 eV above one group's measured value. Nitrogen moves the valence edge, and this design may miss by another amount.", "percent_of_stacks_with_a_gap": 100.0, "channel_gap_ev": 3.137, "values": {"electron_barrier_ev": -0.13, "hole_barrier_ev": 0.985, "insulator_gap_ev": 3.993, "density_g_cm3": 8.51, "optical_permittivity": 5.384}, "standard_errors_of_sampling": {"electron_barrier_ev": 0.067, "hole_barrier_ev": 0.088, "insulator_gap_ev": 0.079, "density_g_cm3": 0.108, "optical_permittivity": 0.095}, "partly_crystallised_but_counted_with_the_rest": {"stacks": "1 of 10", "cells_of_the_glass": "0 of 6"}, "definitions": "The barrier for holes is the channel's valence edge less the insulator's, and that for electrons is the insulator's conduction edge less the channel's. By our own rule, the glass's valence edge passes over one filled level for every 20 anions, which in oxides usually puts it 0.2 to 0.7 eV under the highest, and with nitrogen can put it further. Its conduction edge passes over up to as many empty levels that are spread over fewer than ten atoms.", "run_times": ["r²SCAN and HSE06 on the channel's crystal in our DFT code (8 atoms): 8 s on 16 vCPUs (Intel Xeon).", "melt, quench and vibrations of the glass with PET-MAD, 6 runs (104 atoms): 1,511 to 1,883 s each on 4 vCPUs (AMD EPYC).", "r²SCAN relaxation of the glass in our DFT code, 6 runs (104 atoms): 272 to 624 s each on 16 vCPUs (AMD EPYC, Intel Xeon).", "levels of the glass in our DFT code, once with HSE06 and twice with dielectric-dependent PBE0, 6 runs (104 atoms): 432 to 703 s each on 16 vCPUs (AMD EPYC, Intel Xeon).", "melt and quench of the insulator on the channel with PET-MAD, 10 runs (277 atoms): 632 to 1,526 s each on 16 vCPUs (AMD EPYC, Intel Xeon).", "r²SCAN relaxation of the stack in our DFT code, 10 runs (373 atoms): 254 to 580 s each on 16 vCPUs (AMD EPYC, Intel Xeon)."]}